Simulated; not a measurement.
{"formula": "RhPd6Ag", "space_group": "P4/mmm", "property": "orbital make-up of the electronic states", "method": {"name": "r²SCAN, with Löwdin's projections of the states", "program": "our DFT code", "known_error": "In our tests on 61 crystals, our DFT code and VASP agreed within 0.05 eV on a centre and 1 point on a share nine times in ten, but another choice of orbitals often changes a share by 10 to 60% of itself, and typically moves a centre by 0.1 eV, or by 0.3 for an early metal's d and 0.7 for a metal's p."}, "notes": ["Our DFT code projects the states on free atoms' orbitals, made orthogonal by Löwdin's method, and our own script averages over energy, so counts and shares are approximate.", "A shell's centre is the mean energy of the middle 80% of its filled states, over all its element's atoms, and its marks are the means around their 10% and 90% points. Its count includes its share of the bonds, so a formally empty shell has one too.", "Energies are from the Fermi level, and states are counted down to −12 eV. A shell may have gaps between its marks, so its centre is a mean and needn't be a level. Weight in a distant band can pull a mark far out, and the centre too.", "Densities of states are of both spins, and are converged to about 5%, except beside narrow peaks and in dips. Those at the Fermi level are averaged over about 0.1 eV, so beside a steep edge they take in its tail.", "The rest of the states lies in shells that aren't named, such as most elements' outer s, or in no orbital, as between the atoms. Most metals' empty p shells aren't projected on, so their neighbours' counts and shares take in part of that weight.", "The remaining notes are on the crystal's structure and ground state.", "r²SCAN can give a metal moments that are too large, or that the real one lacks, and can choose the wrong order."], "caution": "The crystal's structure or ground state is in some doubt; see the notes after the results.", "structure": {"cell": {"a": 3.926, "c": 7.85}, "sites": [["Rh", "1a", 0, 0, 0], ["Pd", "1c", 0.5, 0.5, 0], ["Pd", "1d", 0.5, 0.5, 0.5], ["Pd", "4i", 0, 0.5, 0.2434], ["Ag", "1b", 0, 0, 0.5]], "relaxed_in": "r²SCAN", "starting_structure": "a calculated one from the Alexandria database"}, "values": {"filled_shells": {"Rh 4d": {"electrons_per_atom": 8.1, "centre_eV": -2.51, "lower_mark_eV": -4.8, "upper_mark_eV": -0.4}, "Pd 4d": {"electrons_per_atom": 9.3, "centre_eV": -2.57, "lower_mark_eV": -4.8, "upper_mark_eV": -0.6}, "Ag 4d": {"electrons_per_atom": 9.8, "centre_eV": -4.22, "lower_mark_eV": -5.3, "upper_mark_eV": -1.9}}, "states_at_the_fermi_level_per_eV_per_atom": 0.94, "mean_states_per_eV_per_atom_in_ranges_from_the_fermi_level": {"−1.5 to 0 eV": 1.65, "−0.3 to 0 eV": 1.16, "0 to 0.3 eV": 0.83, "0 to 1.5 eV": 0.49}, "shares_at_the_fermi_level_percent": {"Pd 4d": 72, "Rh 4d": 18, "Ag 4d": 2, "the rest": 8}, "states_at_the_fermi_level_per_eV_per_atom_of_its_element": {"Rh 4d": 1.37, "Pd 4d": 0.91, "Ag 4d": 0.12}}, "ground_state": {"method": "r²SCAN", "program": "our DFT code", "energy_above_hull_meV_per_atom": 38, "magnetic_order": "ferromagnetic"}, "notes_on_the_results": {"notes": ["Within 1.5 eV of the Fermi level the density of states, per eV and atom and averaged over about 0.1 eV, is highest (1.90) at −1.35 eV. Within 1.5 eV of the Fermi level it is lowest (0.24) at +1.20 eV.", "The remaining notes are on the crystal's structure and ground state.", "The ground state leaves out spin–orbit coupling, which is strong on Rh, and can change or remove the moments, and with them the order and any gap."]}, "run_times": {"this_property": ["Our DFT code, r²SCAN single point with density of states (8 atoms, 405 k-points, 2,601-point k-mesh for the density of states, spin-polarised): 29 s on 16 vCPUs (AMD EPYC)."]}}